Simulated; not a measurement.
{"formula": "Nb2MnB2", "space_group": "P4/mbm", "property": "magnetic moments under pressure", "method": {"name": "r²SCAN, from cells of slightly less and more volume with the shape and atoms relaxed, at 0 K", "program": "dft", "known_error": "In our tests of r²SCAN on three strongly magnetic metals, the net moment's fall with pressure was within 12% of the measured one in two of them, but three times too small in YFe₂, and in 29 crystals whose d ln m/d ln V was 1 or more, another meta-GGA found no magnetic order in half, and typically differed by a factor of two in the rest."}, "notes": ["The remaining notes are on the crystal's structure and ground state.", "r²SCAN can give a metal moments that are too large, or that the real one lacks, and can choose the wrong order."], "structure": {"cell": {"a": 5.917, "c": 3.286}, "sites": [["Nb", "4g", 0.1802, 0.6802, 0], ["Mn", "2b", 0, 0, 0.5], ["B", "4h", 0.3909, 0.8909, 0.5]], "relaxed_in": "r²SCAN", "starting_structure": "a calculated one, made by putting other elements into a structure from the Materials Project or the Crystallography Open Database and relaxing it with the learned potential PET-OMat"}, "values": {"log_moment_slope_with_log_volume": 5.95, "hydrostatic_bulk_modulus_GPa": 179}, "ground_state": {"method": "r²SCAN", "program": "dft", "energy_above_hull_meV_per_atom": 45, "magnetic_order": "antiferromagnetic"}, "notes_on_the_results": {"notes": ["With 2% less and more volume (steps of 0.02 in ln V), and the shape and atoms relaxed, in the same magnetic order, the pressure changes by +3.16 and −3.98 GPa, which is a bulk modulus of 179 GPa. Each 1% of volume changes a by 0.51% and c by −0.02%.", "The integral of the spin density's size, which is 0.60 μB per atom, changes by −14.75% when squeezed and by +9.05% when stretched, so d ln m/d ln V is 5.95."]}, "run_times": {"this_property": ["r²SCAN relaxation in a fixed cell, 8 runs (20 atoms, 400 k-points, spin-polarised): from 31 s (2 steps) to 1.8 min (4 steps) on 16 vCPUs, summing to 9.3 min."]}}